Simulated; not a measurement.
{"title": "HCl breaking the Si–O back bond of (*O)₃SiF, on α-cristobalite SiO₂(101) with 4.9 F per nm²", "sort": "cleavage of a back bond", "process": "chemical etching, by neutral molecules or atoms in a vacuum, with no ions, light or solvent", "equation": "(*O)₃SiF + HCl(g) → (*O)₂SiClF + *OH", "notation": "A star marks an atom that is bound to the rest of the solid, a dot a dangling bond, and (g) one molecule or atom in the gas.", "surface": "α-cristobalite SiO₂(101) with 4.9 F per nm².", "molecules": ["HCl, hydrogen chloride"], "series": [{"series": "A molecule breaks one of a surface atom's bonds (the proton's relay: none; the surface: α-cristobalite SiO₂(101) with 4.9 F per nm²; the site: 1; the bond: to *O (a back bond); the atom's end groups: F; the atom's bonds to the solid: 3)", "what_changes": "the etchant", "here": "HCl"}, {"series": "A molecule breaks one of a surface atom's bonds (the etchant: HCl; the proton's relay: none; the atom's end groups: F; the atom's bonds to the solid: 3; the kind of bond: one to the solid)", "what_changes": "the surface and its site, and where an atom has unlike bonds the one that breaks", "here": "α-cristobalite SiO₂(101) with 4.9 F per nm²; site 1; (*O)₃SiF; bond to *O (a back bond)"}, {"series": "A molecule breaks one of a surface atom's bonds (the etchant: HCl; the proton's relay: none; the surface: α-cristobalite SiO₂(101) with 4.9 F per nm²; the site: 1; the atom's end groups at first: F; the kind of bond: one to the solid; the earlier steps' gas: HF)", "what_changes": "the number of earlier steps on that atom", "here": "0, (*O)₃SiF, bond to *O (a back bond)"}], "method": {"slab": "The slab was cut from the bulk crystal, with two sheets of tetrahedra. Its lowest layers are held at the bulk's places, and their cut bonds are capped with H. Its top was annealed with the learned potential PET-MAD-S 1.6, and r²SCAN+rVV10 then chose among several forms. For this record DFT relaxed all but the 40 held atoms of the slab's 104 (Si₃₂H₈O₅₆F₈), in a periodic cell of 12.86 by 12.86 Å at 99° (1.63 nm²) that is 22.5 Å high. The cell's sides and the held atoms' places were set beforehand, with our DFT code, another plane-wave PAW code.", "dft": "Plane-wave PAW DFT in VASP 6.6.1, with a cutoff of 500 eV, the Γ point alone, Gaussian smearing of 0.01 eV and a dipole correction. Each gas is one molecule in a box, at the same cutoff. The PAW datasets are VASP's Cl_h, F_GW_new, H_GW, O_GW_new and Si, whose projectors are applied in real space on slabs. Structures were converged on r²SCAN+rVV10's own forces, to 0.03 eV/Å unless a doubt says otherwise, by our optimiser, in which a learned potential only chooses the next point. Each energy is then a single point from a fresh start, with its total moment held at a whole number. Where a closed shell on a slab had orbitals that polarise easily, or a narrow gap, a start with opposed moments was tried too, and a triplet if that won, if the gap was narrow or, in r²SCAN+rVV10, if one atom had filled and empty levels close together. A molecule with a small gap was tried at other total moments. Other methods began from r²SCAN+rVV10's moments, and on a slab kept an open shell's total. The lowest state is given, and that search can miss a lower one. The values in HSE06-D3(BJ), rev-vdW-DF2 and RPBE are such single points on r²SCAN+rVV10's structures, and not those methods' own minima or saddles. RPBE has no dispersion term, so can put a state that dispersion binds, as it does a large adsorbed molecule, far too high. Short launches in RPBE start each run, seed its spins, and print the charges of r²SCAN+rVV10's orbitals, which they then hold still. Their energies and forces, of which VASP can warn, aren't used. HSE06's exact exchange is on VASP's coarser grid (PRECFOCK = Fast), which by an estimate puts about 1% of such cases off by 0.02 to 0.05 eV, or over 10% of a small value.", "search": "Paths were searched with the potential PET-MAD (PET-MAD-S 1.6, learned from r²SCAN without spin), with D3(BJ) added. From 3 choices of reacting atoms it relaxed 105 poses with the bonds half made, tried to climb from 11 of them to saddles, and drove the bonds from 10 other starts, and found 10 paths, repeats included. 5 of the lowest paths were then tried in DFT. The record gives one that runs downhill from the gas if there is one, and otherwise the lowest, preferring those without side reactions. Each saddle has a negative curvature in DFT, and was followed down on both sides. A lower path, or another reaction altogether, may exist. Any barrier between the gas and the path's start wasn't searched for in DFT. Beside those counts, a second search from 29 new starts, with another learned potential, offered DFT two further paths. The path that is given came from it. The lowest product was also sought by a second search, from new starts.", "clusters": "A value “on a cluster” is the slab's in HSE06-D3(BJ), plus the named method's less HSE06-D3(BJ)'s on H6ClFO3Si2, which is cut from each structure around the reacting atoms, with H on its 5 cut bonds. A gas is its own cluster. Those runs are PySCF's, all-electron and scalar-relativistic (X2C), with density fitting and no counterpoise correction. The functionals are in x2c-TZVPPall with added diffuse functions, and the VV10 and rVV10 terms are evaluated on densities that were converged without them. CCSD(T) is on restricted Hartree–Fock orbitals in x2c-TZVPPall, with a frozen core, and without the empty natural orbitals that MP2 and HSE06 hardly fill. MP2 adds those orbitals and the step to x2c-QZVPPall with diffuse functions, without extrapolating. Whatever the cluster leaves out, such as most of a molecule's binding by dispersion, stays the hybrid's. As a test of the cut, the change from r²SCAN+rVV10 to HSE06-D3(BJ) in the barrier differs by 0.00 eV between cluster and slab, or 0% of that value. In six steps of deposition, ωB97M-V's values on a cluster lay a mean 0.07 eV (6%) from its values on the whole slab in our DFT code, mostly binding more, and 0.19 eV (25%) for one adsorption.", "zero_point_terms": "They are harmonic, from the vibrations of 8 atoms at and around the reacting bonds, with all the others held. DFT's are from central differences of 0.03 Å, which soften the turning of an X–H, so that a free H₂'s or HF's reads up to about 200i cm⁻¹. "}, "known_errors": ["Where 17 saddles from the same search were set against experiments, mostly for small molecules on silicon and metals, r²SCAN+rVV10's energy from the gas was off by 0.38 eV on average (70% of their mean size), and too low in 16. Against seven measured activation energies of eliminations from silanes, halodisilanes and germanes in the gas, r²SCAN+rVV10 with zero-point terms was off by 0.18 eV on average (8%), and missed our mark on the changes between like reactions (0.28 eV off, or about 100% of their mean size). On those molecules ωB97M-V (7%) and CCSD(T) (5%) met our marks. The highest step of one atom's removal didn't predict the measured activation energies of eight whole etches of Si and SiO₂, and missed our mark. Three of those, all by halogens or their atoms, had a stage for which no path to a stable product was found, and the other five were off by 0.8 eV on average (about 80%). These checks, and any counts of repeated searches, are from calculations in our DFT code, another code. The quickest 26 of 28 steps that were searched afresh in both codes had the same sort of outcome, though in one a search found only a part of the path. Their r²SCAN+rVV10 barriers and other energies differed by a mean 0.018 eV (under 2%), and by at most 0.05 eV but for two reaction energies (0.13 and 0.28 eV), whose searches probably found different products. The other 2 weren't compared.", "In a random 44 steps with a whole barrier, a harder search from another seed moved that by a mean 0.04 eV (3%), and lowered no highest saddle by over 0.05 eV, but in two it found only a barrier 0.3 or 0.5 eV (5 or 48%) higher. Of eight with a partial or stray path, it lowered one by 1.05 eV (75% of those barriers' mean). Of 11 with no barrier, it gave a saddle in one. ", "Energies are electronic ones, extrapolated to no smearing, with no zero-point, thermal or entropy terms and no spin–orbit coupling. They hold for this slab and coverage, and the slab's size wasn't varied for this case."], "reacting_bonds": {"mechanism_searched": "The reacting Si atom gains Cl, and the O atom from which it parts gains H.", "site_and_mechanism": "directly", "bonds_to_form": ["Si81–Cl105", "O85–H106"], "bonds_to_break": ["Cl105–H106", "Si81–O85"]}, "outcome": "One saddle was found on the path.", "values": [{"quantity": "barrier", "definition": "The energy of the saddle less that of the path's start.", "eV": {"r²SCAN+rVV10": 1.46, "CCSD(T) on a cluster": 1.71, "HSE06-D3(BJ)": 1.5, "rev-vdW-DF2": 1.37, "RPBE": 1.51, "ωB97M-V on a cluster": 1.58}, "agreement": "The slab's 3 methods with dispersion span 0.13 eV, or 9% of r²SCAN+rVV10's value.", "zero_point_term_to_add_eV": {"r²SCAN+rVV10": 0.03}}, {"quantity": "saddle's energy from the gas", "definition": "The energy of the saddle less that of the reactants apart. It's negative where the saddle lies below the gas's level.", "eV": {"r²SCAN+rVV10": 1.25, "CCSD(T) on a cluster": 1.53, "HSE06-D3(BJ)": 1.3, "rev-vdW-DF2": 1.19, "RPBE": 1.62, "ωB97M-V on a cluster": 1.38}, "agreement": "The slab's 3 methods with dispersion agree on the sign, and span 0.11 eV, or 9% of r²SCAN+rVV10's value. RPBE, without dispersion, has the same sign as r²SCAN+rVV10.", "zero_point_term_to_add_eV": {"r²SCAN+rVV10": 0.05}}, {"quantity": "reverse barrier", "definition": "The energy of the saddle less that of the path's end.", "eV": {"r²SCAN+rVV10": 0.52, "CCSD(T) on a cluster": 0.61, "HSE06-D3(BJ)": 0.52, "rev-vdW-DF2": 0.38, "RPBE": 0.28, "ωB97M-V on a cluster": 0.58}, "agreement": "The slab's 3 methods with dispersion span 0.14 eV, or 27% of r²SCAN+rVV10's value.", "zero_point_term_to_add_eV": {"r²SCAN+rVV10": -0.08}}, {"quantity": "largest rise", "definition": "Each method's own largest rise from one state to a later one, between the reactants and the products, among the states that it calculated. In r²SCAN+rVV10 it's from the path's start to the saddle.", "eV": {"r²SCAN+rVV10": 1.46, "CCSD(T) on a cluster": 1.71, "HSE06-D3(BJ)": 1.5, "rev-vdW-DF2": 1.37, "RPBE": 1.62, "ωB97M-V on a cluster": 1.58}, "agreement": "The slab's 3 methods with dispersion span 0.13 eV, or 9% of r²SCAN+rVV10's value.", "zero_point_term_to_add_eV": {"r²SCAN+rVV10": 0.03}}, {"quantity": "adsorption energy", "definition": "The energy of the path's start less that of the reactants apart. It's negative where the gas binds, before it reacts. Only places near the reacting sites were searched.", "eV": {"r²SCAN+rVV10": -0.21, "CCSD(T) on a cluster": -0.18, "HSE06-D3(BJ)": -0.2, "rev-vdW-DF2": -0.18, "RPBE": 0.11, "ωB97M-V on a cluster": -0.2}, "agreement": "The slab's 3 methods with dispersion agree on the sign, and span 0.03 eV, or 14% of r²SCAN+rVV10's value. RPBE, without dispersion, has the opposite sign to r²SCAN+rVV10.", "zero_point_term_to_add_eV": {"r²SCAN+rVV10": 0.02}}, {"quantity": "reaction energy", "definition": "The energy of the path's end less that of the reactants apart. It's negative where the step releases energy. The product is the minimum in which this path ends, and may not be the lowest.", "eV": {"r²SCAN+rVV10": 0.73, "CCSD(T) on a cluster": 0.91, "HSE06-D3(BJ)": 0.78, "rev-vdW-DF2": 0.81, "RPBE": 1.34, "ωB97M-V on a cluster": 0.8}, "agreement": "The slab's 3 methods with dispersion agree on the sign, and span 0.08 eV, or 11% of r²SCAN+rVV10's value. RPBE, without dispersion, has the same sign as r²SCAN+rVV10.", "zero_point_term_to_add_eV": {"r²SCAN+rVV10": 0.12}}, {"quantity": "reaction energy to the lowest product found", "definition": "The same equation's energy, to the lowest product of a separate search over sites and conformers, which a learned potential proposed and DFT relaxed. No path to that product was calculated. This case's series take this value. Its route or site: directly. In it O57 is bonded to H106 and Si53; Si81 is bonded to F101, O78, O85 and Cl105; Cl105 is bonded to Si81; H106 is bonded to O57.", "eV": {"r²SCAN+rVV10": 0.13, "HSE06-D3(BJ)": 0.19, "rev-vdW-DF2": 0.15, "RPBE": 0.53}, "agreement": "The slab's 3 methods with dispersion agree on the sign, and span 0.06 eV, or 46% of r²SCAN+rVV10's value. RPBE, without dispersion, has the same sign as r²SCAN+rVV10."}], "rate_constants": {"about": "log₁₀ of rates in s⁻¹ over one saddle at one site, by harmonic transition-state theory. Each takes its method's energies, and r²SCAN+rVV10's quantum vibrations of the atoms that the zero-point terms cover, with those under 50 cm⁻¹ raised to that. The spread is that of the methods with dispersion. It isn't the whole error, since tunnelling, other paths, anharmonic motion and the other atoms' entropy are left out. None is given where a barrier is too low for the theory, or from a molecule that the method binds by under 3kT. They haven't been checked against measurements, and aren't rates of growth or etching.", "tables": [{"of": "From the gas over the saddle. It's for a free site and an ideal gas at 1 Torr, and holds while adsorbed molecules mostly desorb again. None is given where they would mostly fill the site.", "rates": [{"celsius": 25, "log10_per_second": {"r²SCAN+rVV10": -19.4, "CCSD(T) on a cluster": -24.1, "HSE06-D3(BJ)": -20.3, "rev-vdW-DF2": -18.4, "RPBE": -25.7, "ωB97M-V on a cluster": -21.7}, "spread_in_decades": 5.7}, {"celsius": 250, "log10_per_second": {"r²SCAN+rVV10": -10.1, "CCSD(T) on a cluster": -12.8, "HSE06-D3(BJ)": -10.6, "rev-vdW-DF2": -9.5, "RPBE": -13.7, "ωB97M-V on a cluster": -11.4}, "spread_in_decades": 3.3}, {"celsius": 600, "log10_per_second": {"r²SCAN+rVV10": -5.1, "CCSD(T) on a cluster": -6.7, "HSE06-D3(BJ)": -5.3, "rev-vdW-DF2": -4.7, "RPBE": -7.2, "ωB97M-V on a cluster": -5.8}, "spread_in_decades": 2.0}]}, {"of": "From the path's start over the saddle. The molecule can desorb instead, so this doesn't rank gases by how readily they react.", "rates": [{"celsius": 25, "log10_per_second": {"r²SCAN+rVV10": -14.4, "CCSD(T) on a cluster": -18.6, "HSE06-D3(BJ)": -15.0, "rev-vdW-DF2": -12.8, "RPBE": null, "ωB97M-V on a cluster": -16.4}, "spread_in_decades": 5.8}, {"celsius": 250, "log10_per_second": {"r²SCAN+rVV10": -3.9, "CCSD(T) on a cluster": -6.2, "HSE06-D3(BJ)": -4.2, "rev-vdW-DF2": -2.9, "RPBE": null, "ωB97M-V on a cluster": -5.0}, "spread_in_decades": 3.3}]}, {"of": "Backwards from the path's end over the saddle.", "rates": [{"celsius": 25, "log10_per_second": {"r²SCAN+rVV10": 4.9, "CCSD(T) on a cluster": 3.3, "HSE06-D3(BJ)": 4.9, "rev-vdW-DF2": 7.2, "RPBE": 8.9, "ωB97M-V on a cluster": 3.8}, "spread_in_decades": 3.9}, {"celsius": 250, "log10_per_second": {"r²SCAN+rVV10": 8.1, "CCSD(T) on a cluster": 7.2, "HSE06-D3(BJ)": 8.1, "rev-vdW-DF2": 9.4, "RPBE": 10.4, "ωB97M-V on a cluster": 7.5}, "spread_in_decades": 2.2}, {"celsius": 600, "log10_per_second": {"r²SCAN+rVV10": 9.8, "CCSD(T) on a cluster": 9.2, "HSE06-D3(BJ)": 9.8, "rev-vdW-DF2": 10.6, "RPBE": 11.1, "ωB97M-V on a cluster": 9.4}, "spread_in_decades": 1.4}]}]}, "states": {"about": "All of these are r²SCAN+rVV10's, unless a key names another method. An atom's number is its place in the cell, and a bonded neighbour is any atom within about 1.3 times the sum of the covalent radii, which at a saddle can be a mere contact. Energies count from the surface before the step, with any arriving gas far away. An imaginary wavenumber is from DFT's curvature along a direction that the optimiser's model gave, so its size is roughly a lower limit. Stiff vibrations are the harmonic ones above 1300 cm⁻¹, of the atoms around the reacting bonds alone. A slab's gap and edges are those of the whole thin slab at its k-points, surface states and underside included, so they aren't the material's own. Where a molecule has no bound empty level, its LUMO is a state of its box. The dipole is the whole cell's, and is positive where its positive end is on top. Bader's charges are from VASP's smooth valence density, in basins that critic2 found, and in tests lay up to 0.23 e from those of our DFT code (about 6% of Si's, and 10% of H's). ", "in_order": [{"state": "the surface before the step", "is": "a minimum", "lengths_Å": {"Si81–O85": 1.61}, "bonded_neighbours_Å": {"Si81": "F101 1.57, O85 1.61, O78 1.61, O57 1.62", "O85": "Si81 1.61, Si61 1.61"}, "bader_charges_e": {"Si81": 3.26, "O85": -1.61}, "gap_eV": {"r²SCAN+rVV10": 7.07, "HSE06-D3(BJ)": 8.23}, "band_edges_from_the_vacuum_eV": {"r²SCAN+rVV10": {"highest_filled": -9.39, "lowest_empty": -2.33}, "HSE06-D3(BJ)": {"highest_filled": -10.3, "lowest_empty": -2.07}}, "dipole_e_Å": -1.08, "angles_deg": {"Si81–O85–Si61": 140}}, {"state": "the arriving gas", "is": "a molecule of HCl", "lengths_Å": {"Cl105–H106": 1.28}, "stiff_vibrations_per_cm": [2979], "bonded_neighbours_Å": {"Cl105": "H106 1.28", "H106": "Cl105 1.28"}, "bader_charges_e": {"Cl105": -0.3, "H106": 0.3}, "homo_lumo_gap_eV": {"r²SCAN+rVV10": 7.79, "HSE06-D3(BJ)": 8.3}}, {"state": "the path's start", "is": "a minimum", "energy_eV": -0.21, "lengths_Å": {"Si81–Cl105": 3.67, "O85–H106": 3.37, "Cl105–H106": 1.28, "Si81–O85": 1.61}, "stiff_vibrations_per_cm": [2955], "bonded_neighbours_Å": {"Si81": "F101 1.57, O85 1.61, O78 1.61, O57 1.62", "O85": "Si81 1.61, Si61 1.61", "Cl105": "H106 1.28", "H106": "Cl105 1.28"}, "bader_charges_e": {"Si81": 3.26, "O85": -1.62, "Cl105": -0.29, "H106": 0.3, "sum over the atoms from the gas": 0.02}, "gap_eV": {"r²SCAN+rVV10": 6.53, "HSE06-D3(BJ)": 7.49}, "dipole_e_Å": -0.92}, {"state": "the saddle", "is": "a saddle", "energy_eV": 1.25, "lengths_Å": {"Si81–Cl105": 2.38, "O85–H106": 1.08, "Cl105–H106": 1.72, "Si81–O85": 1.79}, "angles_deg": {"H106–Cl105–Si81": 60, "O85–Si81–Cl105": 75, "Cl105–H106–O85": 132, "Si81–O85–H106": 93}, "stiff_vibrations_per_cm": [2115], "bonded_neighbours_Å": {"Si81": "F101 1.59, O78 1.61, O57 1.66, O85 1.79, Cl105 2.38", "O85": "H106 1.08, Si61 1.68, Si81 1.79", "Cl105": "Si81 2.38", "H106": "O85 1.08"}, "bader_charges_e": {"Si81": 3.22, "O85": -1.55, "Cl105": -0.67, "H106": 0.63, "sum over the atoms from the gas": -0.03}, "gap_eV": {"r²SCAN+rVV10": 5.77, "HSE06-D3(BJ)": 6.74}, "dipole_e_Å": -1.25}, {"state": "the path's end", "is": "a minimum", "energy_eV": 0.73, "lengths_Å": {"Si81–Cl105": 2.04, "O85–H106": 0.96, "Cl105–H106": 2.32, "Si81–O85": 2.53}, "stiff_vibrations_per_cm": [3766], "bonded_neighbours_Å": {"Si81": "F101 1.59, O57 1.61, O78 1.62, Cl105 2.04", "O85": "H106 0.96, Si61 1.62", "Cl105": "Si81 2.04", "H106": "O85 0.96"}, "bader_charges_e": {"Si81": 3.18, "O85": -1.49, "Cl105": -0.73, "H106": 0.7, "sum over the atoms from the gas": -0.03}, "gap_eV": {"r²SCAN+rVV10": 6.9, "HSE06-D3(BJ)": 7.92}, "dipole_e_Å": -0.87}]}, "structures": {"about": "Positions in Å of the reacting groups and the atoms that hold them, with the vacuum along +z. The minima and saddles are r²SCAN+rVV10's. The slab is periodic in its plane, so two bonded atoms may be printed a cell apart.", "the path's start": "O57 5.33 11.03 11.74; Si61 7.46 13.96 11.82; O78 3.87 13.09 12.38; Si81 5.17 12.24 12.80; O85 6.49 13.17 12.83; F101 4.97 11.65 14.24; Cl105 4.72 15.06 15.11; H106 5.71 14.61 15.78", "the saddle": "O57 5.52 11.32 11.65; Si61 7.51 13.99 11.77; O78 3.83 13.05 12.40; Si81 5.07 12.21 12.98; O85 6.56 13.20 12.90; F101 4.80 10.98 13.95; Cl105 5.05 13.54 14.96; H106 6.35 13.69 13.84", "the path's end": "O57 5.49 11.14 11.82; Si61 7.55 14.08 11.75; O78 3.82 13.02 12.48; Si81 4.68 11.77 13.06; O85 6.54 13.47 12.85; F101 3.63 10.65 13.44; Cl105 5.50 11.96 14.92; H106 6.80 13.50 13.78"}, "run_times": ["search for the lowest product with the learned potential PET-MAD and D3(BJ) (106 atoms): 342 s on 16 vCPUs (AMD EPYC).", "search for the step's paths with the learned potential PET-MAD and D3(BJ) (106 atoms): 743 s on 16 vCPUs (AMD EPYC).", "starts for a second search with the learned potential PET-MAD and D3(BJ) (106 atoms): 258 s on 8 vCPUs (Intel Xeon).", "searches for saddles and their ends with a learned potential, and not DFT (106 atoms): 34 s on one shared H100.", "single points on a second search's paths with the learned potential PET-MAD and D3(BJ) (106 atoms): 43 s on 4 vCPUs (AMD EPYC).", "first guesses at the step's saddles with the learned potential PET-MAD and D3(BJ) (106 atoms): 469 s on 16 vCPUs (AMD EPYC).", "relaxations with a learned potential, and not DFT (106 atoms): 65 s on one shared H100.", "checks of the proposed structures with the learned potential PET-MAD and D3(BJ) (106 atoms): 25 s on 8 vCPUs (AMD EPYC).", "single points of a molecule or a capped cluster in HSE06-D3(BJ), ωB97M-V, r²SCAN+rVV10, in a triple-zeta basis, in PySCF, 5 runs (2 to 13 atoms): 6 to 161 s each on 8 vCPUs (AMD EPYC).", "CCSD(T) of a molecule or a capped cluster in a triple-zeta basis, with MP2 in a quadruple-zeta one, in PySCF, 2 runs (2 to 11 atoms): 8 to 99 s each on 8 vCPUs (AMD EPYC).", "CCSD(T) of a molecule or a capped cluster in a triple-zeta basis, with MP2 in a quadruple-zeta one, in PySCF, 3 runs (13 atoms): 290 to 310 s each on 16 vCPUs (AMD EPYC)."]}